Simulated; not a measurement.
{"formula": "GdHBr2", "space_group": "P6_3/mmc", "property": "altermagnetism and spin splitting", "method": {"name": "r²SCAN+rVV10", "program": "dft", "known_error": "Its classing of a given order agreed with a second analysis for all 137 antiferromagnets in our tests, so it is as sure as the calculated order and structure."}, "notes": ["These values belong to the calculated collinear order, which may well not be the real one, and another order would have others.", "The remaining notes are on the crystal's structure and ground state.", "The gap of a halide in r²SCAN+rVV10 is typically 25 to 35% too narrow, by our tests.", "r²SCAN+rVV10 can choose the wrong magnetic order, or give one to a crystal that really has none."], "structure": {"cell": {"a": 3.863, "c": 13.978}, "sites": [["Gd", "2b", 0, 0, 0.25], ["H", "2c", "1/3", "2/3", 0.25], ["Br", "4f", "1/3", "2/3", 0.6127]], "relaxed_in": "r²SCAN+rVV10", "starting_structure": "a calculated one from the Open Quantum Materials Database"}, "values": {"is_altermagnet": false, "largest_spin_moment_within_a_sphere_μB": 6.85}, "ground_state": {"method": "r²SCAN+rVV10", "program": "dft", "energy_above_hull_meV_per_atom": 0, "magnetic_order": "antiferromagnetic"}, "notes_on_the_results": {"notes": ["In the calculated order, spins are opposed in 2/3 of the Gd–Gd pairs at 3.86 Å. The real crystal's pattern can be another.", "It isn't an altermagnet, since a translation takes one spin's atoms to the other's, which makes the two spins' bands the same at every k-point. None of the orders that were searched is one."]}}